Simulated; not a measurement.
{"formula": "MgIn12Bi3", "space_group": "P4/mmm", "property": "orbital make-up of the electronic states", "method": {"name": "r²SCAN, with Löwdin's projections of the states", "program": "our DFT code", "known_error": "In our tests on 61 crystals, our DFT code and VASP agreed within 0.05 eV on a centre and 1 point on a share nine times in ten, but another choice of orbitals often changes a share by 10 to 60% of itself, and typically moves a centre by 0.1 eV, or by 0.3 for an early metal's d and 0.7 for a metal's p."}, "notes": ["Our DFT code projects the states on free atoms' orbitals, made orthogonal by Löwdin's method, and our own script averages over energy, so counts and shares are approximate.", "A shell's centre is the mean energy of the middle 80% of its filled states, over all its element's atoms, and its marks are the means around their 10% and 90% points. Its count includes its share of the bonds, so a formally empty shell has one too.", "Energies are from the Fermi level, and states are counted down to −17 eV. A shell may have gaps between its marks, so its centre is a mean and needn't be a level. Weight in a distant band can pull a mark far out, and the centre too.", "Densities of states are of both spins, and are converged to about 5%, except beside narrow peaks and in dips. Those at the Fermi level are averaged over about 0.1 eV, so beside a steep edge they take in its tail.", "The rest of the states lies in shells that aren't named, such as most elements' outer s, or in no orbital, as between the atoms. Most metals' empty p shells aren't projected on, so their neighbours' counts and shares take in part of that weight.", "These states are calculated without spin–orbit coupling, which would split Bi 6p and In 5p."], "structure": {"cell": {"a": 4.967, "c": 17.803}, "sites": [["Mg", "1a", 0, 0, 0], ["In", "1c", 0.5, 0.5, 0], ["In", "1d", 0.5, 0.5, 0.5], ["In", "2h", 0.5, 0.5, 0.2474], ["In", "4i", 0, 0.5, 0.1166], ["In", "4i", 0, 0.5, 0.3719], ["Bi", "1b", 0, 0, 0.5], ["Bi", "2g", 0, 0, 0.2394]], "relaxed_in": "r²SCAN", "starting_structure": "a calculated one from the Alexandria database"}, "values": {"filled_shells": {"In 5s": {"electrons_per_atom": 1.4, "centre_eV": -4.47, "lower_mark_eV": -7.7, "upper_mark_eV": -0.9}, "In 5p": {"electrons_per_atom": 1.7, "centre_eV": -3.54, "lower_mark_eV": null, "upper_mark_eV": -0.6}, "Bi 6s": {"electrons_per_atom": 1.8, "centre_eV": -10.6, "lower_mark_eV": -11.8, "upper_mark_eV": -4.3}, "Bi 6p": {"electrons_per_atom": 3.0, "centre_eV": -2.82, "lower_mark_eV": -6.6, "upper_mark_eV": -0.5}}, "states_at_the_fermi_level_per_eV_per_atom": 0.44, "mean_states_per_eV_per_atom_in_ranges_from_the_fermi_level": {"−1.5 to 0 eV": 0.46, "−0.3 to 0 eV": 0.44, "0 to 0.3 eV": 0.46, "0 to 1.5 eV": 0.47}, "shares_at_the_fermi_level_percent": {"In 5p": 49, "In 5s": 23, "Bi 6p": 20, "Bi 6s": 2, "the rest": 6}, "states_at_the_fermi_level_per_eV_per_atom_of_its_element": {"In 5s": 0.13, "In 5p": 0.29, "Bi 6s": 0.056, "Bi 6p": 0.48}}, "ground_state": {"method": "r²SCAN", "program": "our DFT code", "energy_above_hull_meV_per_atom": 95, "magnetic_order": "none"}, "notes_on_the_results": {"notes": ["Part of In 5p lies far down, among the s bands, which pull its lower mark down to −8.9 eV, so that isn't given as a value.", "Within 1.5 eV of the Fermi level the density of states, per eV and atom and averaged over about 0.1 eV, is highest (0.54) at +0.95 eV."]}, "run_times": {"this_property": ["Our DFT code, r²SCAN single point with density of states (16 atoms, 147 k-points, 676-point k-mesh for the density of states): 33 s on 16 vCPUs (AMD EPYC)."]}}